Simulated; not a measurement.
{"formula": "Sr2Pt3AlGe4", "space_group": "P-4m2", "property": "optical response and colour of a metal", "method": {"name": "r²SCAN", "program": "dft", "known_error": "In our tests on 21 metals, its reflectance near 633 nm missed the measured one by 4 percentage points in the median, but by 19 to 28 in copper, TiN and AuAl₂, and in an earlier test by 38 in VN."}, "notes": ["The spectrum is that of independent particles, without local fields or spin–orbit coupling. The free electrons' damping isn't calculated, but taken as 0.1 eV. The transitions between bands are smeared by 0.1 eV, and their lifetimes, which would smooth peaks and dips, are left out.", "A reflectance is a flat surface's at normal incidence, and the colour is that of its mirror reflection in daylight. They and ε are means over polarisations. The film is free-standing and has that mean ε, and the sunlight is AM1.5G. The sphere is far smaller than the wavelength, and a value for a range is a mean over photon energy.", "The lowest plasmon is taken as the first energy at which ε₁ rises through zero with an ε₂ under 2, or under 5 if that zero is sharp. The strongest peak of energy loss can lie far higher. Over 8 eV ε₁ often grazes zero, so the plasmon can be many eV wide, and another zero could have counted. Its energy hasn't been tested against measurement."], "values": {"unscreened_plasma_energy_of_free_electrons_eV": 4.83, "least_unscreened_plasma_energy_over_polarisations_eV": 3.41, "polarisation_of_plasmon_and_onset": "across c", "lowest_plasmon_eV": 13.86, "interband_onset_eV": null, "reflectance_percent": {"450 nm": 42, "550 nm": 48, "633 nm": 52, "650 nm": 54}, "permittivity_at_633_nm": {"ε1": -3.6, "ε2": 12}, "interband_ε2": {"0.5 eV": 74, "0.75 eV": 37, "1 eV": 25, "1.25 eV": 18, "1.5 eV": 18, "2 eV": 11, "3 eV": 9.2, "5 eV": 6.8}, "plasmonic_quality_−ε1/ε2_at_633_nm": 0.31, "colour_CIELAB": {"L*": 74, "a*": 3, "b*": 6, "C*": 7}, "sunlight_absorbed_by_an_opaque_piece_percent": 41, "daylight_through_a_10_nm_film_percent": 38, "width_of_hyperbolic_range_eV": 0.0, "absorption_of_a_small_sphere_in_water_um2_per_um3": {"400 to 700 nm": 22, "700 to 1350 nm": 6.7}, "mean_interband_ε2_from_800_to_2500_nm": 31}, "structure": {"cell": {"a": 4.326, "c": 10.573}, "sites": [["Sr", "2g", 0, 0.5, 0.2541], ["Pt", "1a", 0, 0, 0], ["Pt", "2g", 0, 0.5, 0.6211], ["Al", "1b", 0.5, 0.5, 0], ["Ge", "1c", 0.5, 0.5, 0.5], ["Ge", "1d", 0, 0, 0.5], ["Ge", "2g", 0, 0.5, 0.8605]], "relaxed_in": "r²SCAN", "starting_structure": "a calculated one from the Alexandria database"}, "ground_state": {"method": "r²SCAN", "program": "dft", "energy_above_hull_meV_per_atom": 75, "magnetic_order": "none"}, "notes_on_the_results": {"notes": ["The free electrons' plasma energy is 4.83 eV (5.4 across c and 3.4 along c). The plasmon is given for light polarised across c, where the crystal conducts best. That polarisation's ε₁ first rises through zero at 2.38 eV, but with an ε₂ of 9.6 that is too damped to count as a plasmon. The lowest zero that is sharp, or has little loss, is the plasmon at 13.86 eV.", "For light polarised across c, the ε₂ of the transitions between bands is already over 1 at 0.3 eV, the lowest energy that is looked at, so no onset is given. A clear window, in which it stays under 1 just above the plasmon, is looked for only where the plasmon lies under 5 eV.", "At 633 nm, depending on the polarisation, it reflects 50% across c and 57% along c, a contrast of 7 points.", "The absorption of a small sphere of it in water has no strong, clear peak between 0.5 and 5 eV, but rises to 55 μm² per μm³ by 5 eV. The sphere's plasmon needs ε₁ near −3.5 and a small ε₂.", "From 4.92 eV to 5.78 eV, ε₁ is negative for one polarisation and positive for another, and that is the widest of several such stretches. But to count as hyperbolic it has to be larger in size than ε₂ in both, and no such range is 0.05 eV wide. Within that stretch it comes nearest at 5.40 eV, where ε is 1.1 + 7.1i across c and −0.99 + 7.2i along c."]}, "run_times": {"this_property": ["r²SCAN single point with independent-particle optics (10 atoms, 294 k-points, 147-point k-mesh for the optics, 152 bands, k·p interpolation between the k-points): 87 s on 4 vCPUs (Intel Xeon)."]}}